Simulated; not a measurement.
{"formula": "C15H11F3N2O2Pd", "space_group": "Cc", "property": "refractive index and optical absorption", "method": {"name": "r²SCAN+rVV10 by independent particles, moved to HSE06's gap, without excitons, local fields, phonons or spin–orbit coupling", "program": "dft", "known_error": "In our tests on three crystals of molecules or rare-gas atoms the refractive index was 6 to 9% too high, partly because their relaxed cells are denser than the measured ones."}, "notes": ["If this gap lies between the filled and the empty d levels of Pd, excitations within that shell can absorb light far below it.", "The onsets rest on HSE06's gap, which is too narrow in such crystals, and leave out excitons, which lower a real edge and so take back much of that error, or reverse it. In our two tests, that gap lay 0.3 and 0.4 eV above the measured edge of absorption.", "The remaining notes are on the crystal's structure and ground state.", "In a crystal of molecules, the gap in r²SCAN+rVV10 was typically 35 to 45% narrower than by G₀W₀ in our tests."], "caution": "The crystal's structure or ground state is in some doubt; see the notes after the results.", "structure": {"cell": {"a": 22.145, "b": 4.59, "c": 14.1, "beta": 99.25}, "sites": [["N", "4a", -0.0009, 0.1176, -0.0028], ["N", "4a", 0.0815, 0.3384, 0.3375], ["H", "4a", 0.023, 0.3969, 0.6673], ["H", "4a", 0.0771, 0.0951, 0.561], ["H", "4a", 0.1382, 0.1423, 0.715], ["H", "4a", 0.1754, 0.1556, 0.8364], ["H", "4a", 0.1958, 0.1185, 0.2564], ["H", "4a", 0.284, 0.1917, 0.8019], ["H", "4a", 0.3172, 0.1809, 0.4267], ["H", "4a", 0.3554, 0.5128, 0.037], ["H", "4a", 0.3601, 0.4403, 0.7216], ["H", "4a", 0.4095, 0.1625, 0.1559], ["H", "4a", 0.4698, 0.3248, 0.7631], ["Pd", "4a", 0.0412, 0.3841, 0.916], ["C", "4a", 0.0283, 0.075, 0.5594], ["C", "4a", 0.1146, 0.1822, 0.308], ["C", "4a", 0.1585, 0.011, 0.7764], ["C", "4a", 0.1589, 0.3361, 0.0528], ["C", "4a", 0.228, 0.2562, 0.0681], ["C", "4a", 0.3319, 0.135, 0.8206], ["C", "4a", 0.3507, 0.073, 0.3906], ["C", "4a", 0.375, 0.2751, 0.775], ["C", "4a", 0.4044, 0.4863, 0.0448], ["C", "4a", 0.4128, 0.1407, 0.4146], ["C", "4a", 0.4347, 0.2907, 0.1108], ["C", "4a", 0.4373, 0.3515, 0.4874], ["C", "4a", 0.4371, 0.2091, 0.7986], ["C", "4a", 0.4566, -0.0001, 0.3681], ["C", "4a", 0.4976, 0.2576, 0.1183], ["O", "4a", 0.1322, 0.243, 0.9724], ["O", "4a", 0.1386, 0.4691, 0.1163], ["F", "4a", 0.2363, -0.0347, 0.0725], ["F", "4a", 0.2545, 0.3542, 0.9943], ["F", "4a", 0.2594, 0.369, 0.149]], "relaxed_in": "r²SCAN+rVV10", "starting_structure": "a measured one from the Crystallography Open Database"}, "values": {"refractive_index_at_long_wavelengths": 1.81, "electronic_permittivity": 3.29, "refractive_index_at_589_nm": 1.88, "refractive_index_at_589_nm_by_polarisation": {"along b": 1.84, "at 3° from c": 1.84, "nearly perpendicular to the bc plane": 1.95}, "birefringence_at_long_wavelengths": 0.111, "birefringence_at_589_nm": 0.107, "abbe_number": 15, "onset_of_direct_absorption_at_1_per_μm_eV": 3.66, "onset_above_band_gap_eV": 0.39, "onset_of_direct_absorption_at_10_per_μm_eV": 3.75, "direct_absorption_at_589_nm_per_μm": 0, "efficiency_of_an_ideal_solar_cell_0.5_μm_thick_by_direct_absorption_percent": 0.6}, "ground_state": {"method": "r²SCAN+rVV10", "program": "dft", "energy_above_hull_meV_per_atom": 303, "magnetic_order": "none"}, "notes_on_the_results": {"notes": ["Every transition is moved up by 0.83 eV, which makes the least direct gap 3.66 eV, as in HSE06. The band gap in HSE06 is 3.26 eV, and without phonons nothing is absorbed between the two.", "The transition across r²SCAN+rVV10's least direct gap, at Γ, is weak: its Kane energy 2|p|²/m is 0.04 eV, as a mean over polarisations. That is summed over the 2 transitions within about 0.03 eV of the lowest. The first transition at that point whose mean Kane energy is 1 eV or more lies 0.86 eV higher. But absorption is strong just above that gap, so the transition across the least direct gap doesn't describe the edge.", "The polarisations' onsets lie close together: their spread, from where one reaches 1 per μm to where all do, is 0.06 eV.", "Up to 11 eV, the mean ε₂, smoothed by 0.1 eV, has 6 peaks, of which the lowest in energy and the most prominent are 2.6 at 3.9 eV, 4.7 at 4.5 eV, 3.6 at 6.1 eV and 2.2 at 9.6 eV.", "The remaining notes are on the crystal's structure and ground state.", "The crystal's relaxation moved far from the starting structure.", "Its volume ends 7% smaller than in the measured structure from which it began. The calculation leaves out thermal and zero-point expansion."]}, "run_times": {"this_property": ["HSE06 single point with band energies (68 atoms, 15 k-points, bands at 6 k-points): 88 s on 32 vCPUs (Intel Xeon).", "r²SCAN+rVV10 single point with independent-particle optics (68 atoms, 24 k-points, 12-point k-mesh for the optics, 310 bands, k·p interpolation between the k-points): 2.0 min on 16 vCPUs (Intel Xeon).", "r²SCAN+rVV10 single point with independent-particle optics (68 atoms, 24 k-points, 1 k-point for the optics, 106 empty bands): 80 s on 16 vCPUs (Intel Xeon).", "Together these used 1.7 vCPU-hours."]}}